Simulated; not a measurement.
{"formula": "Sn5O2(PO4)2", "space_group": "P-1", "property": "relaxed structure and formation energy", "method": {"name": "r²SCAN", "program": "dft", "known_error": "On oxides and halides in our tests, it missed measured formation enthalpies by 0.07 eV per atom and volumes by 1% on average. Its competing phases and elements may have used any of our builds. Put on one zero, their energies agreed within 0.13 meV per atom in nine of ten, but about one magnetic run in fifty ended in another state."}, "notes": ["A learned potential took the relaxation's first steps, and DFT finished it. No distortion of lower symmetry was looked for, except any that an order of spins or orbitals brings, so the crystal may be unstable against one.", "The values with spin–orbit coupling rest on a further run, with no atom moved. All the others leave it out.", "The hull is built from a list of measured and predicted phases of these elements, in the same method. Most of those were relaxed by a learned potential and then loosely by DFT, which in a few left the potential's cell as it was.", "A label such as Sn1 counts that element's sites, in the structure's order.", "The formation energy is relative to grey Sn, black P (measured enthalpies usually start from red P or else from white P, which lies higher) and O₂ molecules.", "Our list of phases has no other structure of this formula, so none was compared.", "The gap in r²SCAN is typically 20 to 30% too narrow, by our tests."], "values": {"formation_energy_eV_per_atom": -1.854, "energy_above_hull_meV_per_atom": 0, "cohesive_energy_eV_per_atom": 4.88, "band_gap_eV": 3.03, "gap_is_direct": true, "least_direct_gap_eV": 3.03, "density_g_per_cm3": 4.55, "volume_Å3_per_atom": 17.52, "magnetic_order": "none", "formation_energy_with_spin_orbit_eV_per_atom": -1.847, "band_gap_with_spin_orbit_eV": 3.01, "least_direct_gap_with_spin_orbit_eV": 3.01, "dimensions_of_bonding": 3, "is_polar": false, "nearest_neighbours_Å": {"P–O": 1.53, "Sn–O": 2.08}, "neighbours": {"Sn1": "3 O (1 at 2.08, 1 at 2.13 and 1 at 2.15 Å) [SnO₃ trigonal pyramid]", "Sn2 and Sn5": "4 O (3 at 2.09 to 2.25 and 1 at 2.80 to 2.81 Å) [SnO₃ trigonal pyramid; 1 more O at 3.30 to 3.34 Å]", "Sn3": "5 O (3 at 2.10 to 2.22 and 2 at 2.94 to 3.00 Å) [SnO₃ trigonal pyramid; 1 more O at 3.26 Å]", "Sn4": "4 O (2 at 2.11 to 2.12 and 2 at 2.38 to 2.50 Å, the nearest two 89° apart) [SnO₄, all to one side, with angles of 73 to 142°]", "P1 and P2": "4 O at 1.53 to 1.56 Å", "O1 and O4": "3 Sn at 2.08 to 2.11 Å", "O2 and O8": "1 P at 1.56 Å and 2 Sn at 2.22 to 2.50 Å", "O3, O5, O6 and O10": "1 P at 1.53 to 1.54 Å and 1 Sn at 2.11 to 2.16 Å (P–O–Sn 122 to 140°)", "O7": "1 P at 1.54 Å and 2 Sn at 2.15 and 2.81 Å", "O9": "1 P at 1.55 Å and 3 Sn (1 at 2.24, 1 at 2.80 and 1 at 2.94 Å)"}, "shortest_distances_of_other_pairs_Å": {"Sn–P": 3.22, "Sn–Sn": 3.45}, "lowest_mixture_of_other_formulas": [{"formula": "Sn3(PO4)2", "space_group": "P2_1/c", "share_of_atoms": 0.765, "formation_energy_eV_per_atom": -1.993, "structure_is_from": "the Materials Project"}, {"formula": "SnO2", "space_group": "P4_2/mnm", "share_of_atoms": 0.176, "formation_energy_eV_per_atom": -1.869, "structure_is_from": "the Materials Project"}, {"formula": "Sn", "share_of_atoms": 0.059}], "energy_above_that_mixture_meV_per_atom": 0}, "structure": {"cell": {"a": 7.209, "b": 7.233, "c": 12.994, "alpha": 88.56, "beta": 86.54, "gamma": 61.73}, "sites": [["Sn", "2i", -0.0023, 0.3064, 0.3349], ["Sn", "2i", 0.062, 0.7664, 0.3684], ["Sn", "2i", 0.1964, 0.194, 0.8819], ["Sn", "2i", 0.325, 0.6928, 0.1249], ["Sn", "2i", 0.4432, 0.7828, 0.6414], ["P", "2i", 0.0617, 0.8029, 0.8954], ["P", "2i", 0.4768, 0.2385, 0.6223], ["O", "2i", 0.061, 0.7084, 0.212], ["O", "2i", 0.0792, 0.7089, 0.0062], ["O", "2i", 0.1112, 0.6266, 0.8172], ["O", "2i", 0.1154, 0.9093, 0.6494], ["O", "2i", 0.1673, 0.025, 0.1144], ["O", "2i", 0.2232, 0.8839, 0.8808], ["O", "2i", 0.3194, 0.4737, 0.6134], ["O", "2i", 0.3473, 0.7908, 0.3051], ["O", "2i", 0.3582, 0.1197, 0.6655], ["O", "2i", 0.4105, 0.8519, 0.4824]], "relaxed_in": "r²SCAN", "before_relaxation": {"source": "a calculated one from the Materials Project", "space_group": "P-1", "cell": {"a": 7.171, "b": 7.201, "c": 12.918, "alpha": 88, "beta": 85.96, "gamma": 61.7}, "sites": [["Sn", "2i", 0.0077, 0.303, 0.3353], ["Sn", "2i", 0.0655, 0.7619, 0.3704], ["Sn", "2i", 0.1974, 0.1965, 0.879], ["Sn", "2i", 0.3298, 0.6883, 0.1234], ["Sn", "2i", 0.4392, 0.7797, 0.6432], ["P", "2i", 0.0597, 0.8039, 0.8949], ["P", "2i", 0.4725, 0.2403, 0.6224], ["O", "2i", 0.0647, 0.7028, 0.2132], ["O", "2i", 0.0806, 0.7089, 0.0063], ["O", "2i", 0.1056, 0.6281, 0.8172], ["O", "2i", 0.1089, 0.9118, 0.6484], ["O", "2i", 0.1703, 0.0227, 0.113], ["O", "2i", 0.2224, 0.8844, 0.8769], ["O", "2i", 0.313, 0.4754, 0.6127], ["O", "2i", 0.353, 0.7873, 0.3048], ["O", "2i", 0.354, 0.12, 0.6667], ["O", "2i", 0.413, 0.8504, 0.4824]]}}, "notes_on_the_results": {"notes": ["Through its 3 to 5 O, each Sn shares edges with 1 to 3 Sn, and corners with 0 to 2 Sn (Sn–O–Sn 103 to 127°) and 2 to 4 P. Through its 4 O, P1 shares corners with 6 Sn. Through its 4 O, P2 shares corners with 8 Sn.", "The relaxed crystal is itself among the listed phases, one from the Materials Project, and the Materials Project or the COD lists a sample in its space group.", "No moments survive from a start with parallel spins.", "The band gap is direct, at the zone-boundary point k = (0, 0, 0.5). Here k is in the reciprocal axes of the conventional cell."]}, "run_times": {"relaxation_and_ground_state": ["The learned potential PET-MAD, first guess at the structure, which DFT may not use (34 atoms): 24 s on 4 vCPUs (AMD EPYC).", "r²SCAN single point, 2 runs (34 atoms): 18 s (18 k-points, spin-polarised) and 28 s (75 k-points) on 16 vCPUs (AMD EPYC).", "r²SCAN single point (34 atoms, 12 k-points): 28 s on 4 vCPUs (AMD EPYC).", "r²SCAN relaxation (34 atoms, 18 k-points, 7 steps): 23 s on 16 vCPUs (AMD EPYC).", "r²SCAN single point with band energies, 2 runs (34 atoms, 18 k-points): 16 s (bands at 24 k-points) and 34 s (bands at 89 k-points) on 16 vCPUs (AMD EPYC).", "r²SCAN+SOC single point with band energies (34 atoms, 12 k-points, bands at 11 k-points): 37 s on 16 vCPUs (AMD EPYC).", "Together these used 45 vCPU-minutes."]}}